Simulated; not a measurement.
{"formula": "KNa2YSi6O15", "space_group": "Imma", "property": "point defect", "of": {"defect": "Mg on Na's site"}, "method": {"name": "r²SCAN supercell at one k-point, searched from several starting structures in PBEsol, corrected for its size, and set against HSE06's band edges", "program": "VASP 6.6.1, with our DFT code for the band edges and the permittivity, and pydefect 0.10.1 for the correction"}, "notes": ["Charges from +1 to −1 were calculated, in a supercell of 100 atoms whose images lie 10.1 Å apart. There, at one mean-value k-point, away from Γ, VASP relaxed eleven defect structures with PBEsol, and then, with r²SCAN, the best at each charge that the defect held. A relaxation stops, often at its first step in the second functional, once it is predicted to gain under 4 meV more in the first or 8 meV in the second, and that gain is counted. One that runs out of steps may have up to 50 meV left. The size correction (after Kumagai and Oba) uses a static permittivity of 5.8 to 7.6 by axis.", "The remaining notes are on the crystal's structure and ground state.", "The gap in r²SCAN is typically 20 to 30% too narrow, by our tests."], "caution": "Some of these results are doubtful; see the notes after them.", "values": {"host_band_gap_eV": 6.71, "stable_charges": [1, 0], "further_charges_may_be_stable": true, "transition_levels": [{"charges": "+1/0", "above_valence_band_eV": null, "below_conduction_band_eV": null}], "formation_energy_with_fermi_level_at_valence_band_top_eV": {"+1": -4.08, "0": null, "-1": 9.1}, "formation_energy_with_fermi_level_in_mid_gap_eV": -0.72, "growth_for_these_energies": {"favours_the_defect": "most", "chemical_potentials_from_elements_at_0_K_eV": {"Mg": -1.75, "Na": -1.25}, "in_equilibrium_with": ["elemental Si", "solid SiO₂ from the Materials Project", "solid MgSiO₃ from the Materials Project", "solid Y₂Si₂O₇ from the Materials Project", "solid K₂MgSi₄O₁₀ (structure by analogy)"]}, "unpaired_electrons": {"+1": 0, "0": 1}}, "structure": {"cell": {"a": 8.567, "b": 14.973, "c": 10.611}, "sites": [["K", "4e", 0, 0.25, 0.1803], ["Na", "8g", 0.25, 0.508, 0.25], ["Y", "4a", 0, 0, 0], ["Si", "8h", 0, 0.15, 0.7154], ["Si", "16j", 0.1722, 0.1456, 0.4686], ["O", "4e", 0, 0.25, 0.7749], ["O", "8h", 0, 0.0724, 0.8163], ["O", "8h", 0, 0.1202, 0.408], ["O", "8i", 0.2043, 0.25, 0.429], ["O", "16j", 0.1526, 0.1391, 0.6218], ["O", "16j", 0.1906, 0.0862, 0.0847]], "relaxed_in": "r²SCAN", "starting_structure": "a calculated one from the Materials Project"}, "ground_state": {"method": "r²SCAN", "program": "our DFT code", "energy_above_hull_meV_per_atom": 0, "magnetic_order": "none"}, "notes_on_the_results": {"notes": ["Aligned by the mean electrostatic potential, HSE06's valence-band top lies 0.84 eV below r²SCAN's, and its conduction-band bottom 0.28 eV above r²SCAN's, whose gap is 5.60 eV with the supercell's settings. Unless it is said below, a deep level stays put while those edges move, so its depth changes by that edge's shift.", "It isn't known whether the defect can turn negative.", "At a charge of +1, it has 6 O at 2.07 to 2.38 Å, where Na had 6 O at 2.31 to 2.53 Å. At a charge of 0 the defect has the localised electron. 27% of its orbital is on one O, with 19% on one Si and 42% in all on four more O nearby. The first O's 2 bonds to Si, of 1.62 Å, lengthen by between 0.04 and 0.07 Å. The angle between those two bonds closes from 136° to 105°.", "At a charge of −1 it or the atoms near it can rearrange, but the best such structure that was found misses being stable by 0.50 eV where it comes nearest: it has 4 O at 2.08 to 2.67 Å, where Na had 6 O at 2.31 to 2.53 Å (of which 2 O are now 2.89 to 3.15 Å away), and lies 0.3 Å off the site, and one O atom has moved 1.0 Å away from the defect's site.", "The following capture's numbers are only for information, and aren't settled, since the energy of one of its two charges isn't. At a charge of 0 the defect can capture a hole from the valence-band top, which frees 5.97 eV. The atoms then move, by 3.5 amu^½ Å in mass-weighted distance, and give 2.77 eV to phonons, so the emission peaks at 3.20 eV. Of that relaxation, 0.40 eV is the correction for the cell's size, mostly for the ions' polarisation beyond it. The motion and its forces are only those within the cell. By the forces that set off that motion, the phonons' mean energy is 73 meV, and so the Huang–Rhys factor is 38. That makes the band 1.06 eV wide at half its height in the cold, and 1.13 eV at 300 K. The two states' parabolas cross 0.92 eV up, which is the classical barrier to capture without light. Any error in HSE06's gap passes into these energies.", "At a charge of −1 the extra electrons spread widely from each of the search's usual starting structures that settled in PBEsol, whose conduction band lies too low. So four distorted starting structures were relaxed again at a k-point where that band lies 0.82 eV higher. The lowest structure that kept those electrons localised was relaxed in r²SCAN at the usual k-point, and kept them there too.", "At a charge of 0 the electron is loosely trapped. In our tests such ones came out up to 1.1 eV deeper than in HSE06, so that charge's energy and levels aren't settled.", "These numbers aren't settled, and are only for information. With the Fermi level at the valence-band top, the formation energy came out at 1.89 eV at a charge of 0. A localised carrier's energy is from an orbital of the distorted cell without it, and moves with its band edge from r²SCAN to HSE06. Counted from the valence-band top, the runs put the level (+1/0) at 5.96 eV.", "O₂ is taken as no richer than at 1000 K and 1 bar, and all else is at 0 K. With the Fermi level less than 4.08 eV above the valence-band top its energy is below zero, so it would form until it had pushed the Fermi level back.", "Only the nearest neighbours are listed, so longer bonds may be left out. HSE06 often makes so wide a gap too narrow, by a few tenths of an eV or, in the widest, by over 2 eV, so levels may lie further from one edge or both than is given, and one just inside the true gap may be missed. The edges' error also passes into the formation energies of charged states, and of those with a shallow or localised carrier."], "on_the_method": {"known_error": "Twenty donors' levels were 0.15 eV from measured ones on average, but the seven deeper than 0.1 eV were 0.4 off and the worst 1.4; formation energies were 0.5 eV off for Schottky and Frenkel pairs, nearly all in halides, and a like calculation of neutral oxygen vacancies was 0.8 eV off."}}, "run_times": {"this_property": ["Our DFT code, r²SCAN single point (50 atoms, 16 k-points): 23 s on 4 vCPUs (AMD EPYC).", "Our DFT code, HSE06 single point with band energies (50 atoms, 16 k-points, bands at 2 k-points): 3.1 min on 32 vCPUs (AMD EPYC).", "Our DFT code, r²SCAN single point with band energies (50 atoms, 36 k-points, bands at 4 k-points): 26 s on 16 vCPUs (AMD EPYC).", "Our DFT code, r²SCAN DFPT Γ-point phonons, permittivity and Born charges with their ground state (50 atoms, 16 k-points, further k-points of its own for the field's response): 2.2 min on 16 vCPUs (AMD EPYC).", "pydefect, finite-size charge corrections, 15 runs: 2 to 3 s each on 4 vCPUs, summing to 40 s.", "Its runs, timed or not, include those on the perfect crystal, and any on an element, but not those behind its hull of competing phases."]}}